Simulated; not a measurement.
{"formula": "Ba2Fe5Ge4", "space_group": "P-1", "property": "electric field gradients and quadrupole couplings", "method": {"name": "r²SCAN", "program": "dft", "known_error": "In our tests on 74 crystals, none a known magnet or with a U, 83 quadrupole couplings lay typically 10% from the measured ones, but small ones can be far off, and in four salts with nearly degenerate d orbitals Fe's Mössbauer splittings were mostly 1.6 to 3 times too large."}, "notes": ["The gradients are for atoms at rest. Vzz is the tensor's principal value of largest size. A coupling is the size of eQVzz/h, for the isotope's tabulated quadrupole moment Q (Stone, IAEA, INDC(NDS)-0833, 2021). A site's number counts its element's sites in the structure's order.", "The gradients are those of the magnetic state, whose order, uneven filling of the orbitals or slight distortion can give a site a gradient or an asymmetry that the structure's symmetry forbids. Where it makes a site's atoms differ, the largest is given. An NQR line leaves out the hyperfine field of that order, which would split it.", "The remaining notes are on the crystal's structure and ground state.", "r²SCAN puts the magnetic metals Cr, Fe and Co too low in energy beside many of their compounds, so one that has been made can seem unstable, most of all where that element is among its competing phases.", "r²SCAN can give a metal moments that are too large, or that the real one lacks, and can choose the wrong order."], "caution": "Some of these results are doubtful; see the notes after them.", "values": {"sites": {"Ba": {"Vzz_1e21_V_per_m2": -6.05, "asymmetry": 0.36, "Vzz_axis": "at 49° to its shortest bond (to Ge)", "isotope": "137Ba", "quadrupole_coupling_size_MHz": 34.5, "highest_NQR_line_MHz": 17.6}, "Fe1": {"Vzz_1e21_V_per_m2": 7.37, "asymmetry": 0.88}, "Fe2": {"Vzz_1e21_V_per_m2": -4.37, "asymmetry": 0.25}, "Fe3": {"Vzz_1e21_V_per_m2": -4.82, "asymmetry": 0.26}, "Ge1": {"Vzz_1e21_V_per_m2": 7.55, "asymmetry": 0.52, "isotope": "73Ge", "quadrupole_coupling_size_MHz": 35.8, "highest_NQR_line_MHz": 5.83}, "Ge2": {"Vzz_1e21_V_per_m2": -3.38, "asymmetry": 0.59, "isotope": "73Ge", "quadrupole_coupling_size_MHz": 16.0, "highest_NQR_line_MHz": 2.59}}}, "structure": {"cell": {"a": 4.041, "b": 6.598, "c": 9.143, "alpha": 78.97, "beta": 78.81, "gamma": 73.27}, "sites": [["Ba", "2i", 0.3277, 0.7151, 0.6324], ["Fe", "1a", 0, 0, 0], ["Fe", "2i", 0.1836, 0.6136, 0.0709], ["Fe", "2i", 0.4659, 0.8475, 0.1761], ["Ge", "2i", 0.0497, 0.2464, 0.6857], ["Ge", "2i", 0.3331, 0.23, 0.0813]], "relaxed_in": "r²SCAN", "starting_structure": "a guess, made by putting other elements into another crystal's structure, and relaxing or resizing it with learned potentials"}, "ground_state": {"method": "r²SCAN", "program": "dft", "energy_above_hull_meV_per_atom": 112, "magnetic_order": "antiferromagnetic"}, "notes_on_the_results": {"notes": ["At Fe1, Fe2, Fe3, Ge1 and Ge2, a coarser mesh of k-points may change the gradient by up to a quarter, or by 0.04 × 10²¹ V/m² where it is small.", "Where the asymmetry is near 1, Vzz's sign and axis say little.", "The remaining notes are on the crystal's structure and ground state.", "The crystal's relaxation began in space group C2/m with 11 atoms in the primitive cell, and didn't keep that symmetry.", "Against the structure on which the magnetic orders were first compared, the lowest one's relaxation strains the crystal by up to 2.5% and shifts atoms by up to 0.12 Å."]}, "run_times": {"this_property": ["r²SCAN single point with electric field gradients, 2 runs (22 atoms, spin-polarised): 92 s (240 k-points) and 8.6 min (420 k-points) on 16 vCPUs (AMD EPYC)."]}}